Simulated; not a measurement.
{"formula": "La4Ni2Ag", "space_group": "Cmcm", "property": "Bader charges", "method": {"name": "r²SCAN, with Bader's analysis of the density", "program": "our DFT code", "known_error": "In our tests on over 100 crystals, our DFT code's and VASP's mean charges of an element differed by 0.01 e in the median, and by about 0.3 e at most, in perchlorates, where our DFT code's match a calculation with all the electrons."}, "notes": ["Sites are numbered by element in the order of the structure's list, and are given only where an element's atoms differ by 0.05 e or more.", "A Bader charge is not an oxidation state: in a salt it's usually smaller, and in an alloy it also counts how the atoms share the space.", "Our own script averages the atoms' charges, and gives any maximum of the density on a bond between two like atoms of a non-metal or metalloid to those atoms.", "Electrons between the atoms, as in an electride, count as an atom's unless the density has a maximum there."], "structure": {"cell": {"a": 4.557, "b": 12.648, "c": 13.692}, "sites": [["La", "4a", 0, 0, 0], ["La", "4c", 0, 0.4372, 0.25], ["La", "8f", 0, 0.2687, 0.6099], ["Ni", "8f", 0, 0.3756, 0.0576], ["Ag", "4c", 0, 0.1208, 0.25]], "relaxed_in": "r²SCAN", "starting_structure": "a calculated one from the Alexandria database"}, "values": {"mean_charges_e": {"La": 1.07, "Ni": -1.45, "Ag": -1.37}, "charges_of_unlike_sites_e": {"La1": 1.17, "La2": 1.08, "La3": 1.01}, "mean_basin_volumes_Å3": {"La": 27.6, "Ni": 25.5, "Ag": 36.0}}, "ground_state": {"method": "r²SCAN", "program": "our DFT code", "energy_above_hull_meV_per_atom": 70, "magnetic_order": "none"}, "run_times": {"this_property": ["Our DFT code, r²SCAN single point with Bader charges (14 atoms, 288 k-points): 53 s on 16 vCPUs (Intel Xeon)."]}}